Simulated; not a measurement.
{"formula": "C9H13N5O5", "space_group": "P2_1", "property": "relaxed structure and formation energy", "method": {"name": "r²SCAN+rVV10", "program": "dft", "known_error": "On molecular and organic crystals with hydrogen in our tests, none with a Hubbard U, it put 14 formation energies 0.1 eV per atom below their measured enthalpies, and made volumes 5% too small, on average. Its competing phases and elements may have used any of our builds. Put on one zero, their energies agreed within 0.13 meV per atom in nine of ten, but about one magnetic run in fifty ended in another state."}, "notes": ["The hull is built from a list of measured and predicted phases of these elements, in the same method. Most of those were relaxed by a learned potential and then loosely by DFT, which in a few left the potential's cell as it was.", "The formation energy leaves out zero-point energy, which matters with so much hydrogen, and in our tests those of compounds rich in N–H bonds lay 0.06 to 0.19 eV per atom below their measured enthalpies.", "An organic compound can lie far above the hull and still keep, since its bonds change only over high barriers.", "The groups are judged by their atoms' distances, and leave out bonds to metals.", "A label such as C1 counts that element's sites, in the structure's order.", "The formation energy is relative to graphite, H₂ molecules, O₂ molecules and N₂ molecules.", "Our list of phases has no other structure of this formula, so none was compared.", "The gap in r²SCAN+rVV10 is typically 20 to 30% too narrow, by our tests."], "values": {"formation_energy_eV_per_atom": -0.363, "energy_above_hull_meV_per_atom": 229, "cohesive_energy_eV_per_atom": 4.67, "band_gap_eV": 2.32, "gap_is_direct": true, "least_direct_gap_eV": 2.32, "density_g_per_cm3": 1.63, "volume_Å3_per_atom": 8.66, "magnetic_order": "none", "covalent_groups_of_non_metals_per_formula_unit": {"C9H13N5O5": 1}, "dimensions_of_bonding": 1, "is_polar": true, "nearest_neighbours_Å": {"H–O": 0.98, "H–N": 1.01, "C–H": 1.09, "C–O": 1.22, "O–N": 1.3, "C–N": 1.32}, "neighbours": {"C1": "3 H at 1.09 Å and 1 N at 1.46 Å", "C2": "1 O at 1.22 Å, 1 N at 1.41 Å and 1 C at 1.47 Å", "C3": "3 H at 1.09 Å and 1 C at 1.51 Å", "C4": "3 N (1 at 1.32, 1 at 1.34 and 1 at 1.37 Å)", "C5": "1 H at 1.09 Å, 1 O at 1.42 Å and 2 C at 1.51 and 1.55 Å", "C6": "1 N at 1.32 Å and 2 C at 1.45 and 1.47 Å", "C7": "1 H at 1.09 Å, 1 N at 1.45 Å and 2 C at 1.52 and 1.55 Å", "C8": "2 O at 1.23 and 1.29 Å (125° apart) and 1 C at 1.52 Å", "C9": "2 N at 1.32 and 1.33 Å and 1 C at 1.45 Å", "H1": "1 O at 0.98 Å, facing 1 O at 1.76 Å (O–H···O 159°)", "H2, H10 and H12": "1 N at 1.01 to 1.02 Å, facing 1 O at 1.79 to 1.97 Å (N–H···O 132 to 169°)", "H3, H4, H5, H6, H7, H8, H9 and H11": "1 C at 1.09 Å", "H13": "2 O at 1.08 and 1.38 Å (168° apart)", "O1 and O3": "1 C at 1.22 to 1.23 Å", "O2 and O4": "1 H at 0.98 to 1.08 Å and 1 C at 1.29 to 1.42 Å", "O5": "1 N at 1.30 Å and 1 H at 1.38 Å", "N1": "3 C (1 at 1.37, 1 at 1.41 and 1 at 1.46 Å)", "N2": "1 H at 1.02 Å and 2 C at 1.34 and 1.45 Å (C–N–C 122°)", "N3": "1 O at 1.30 Å and 1 C at 1.32 Å (O–N–C 117°)", "N4": "2 C at 1.32 and 1.33 Å (119° apart)", "N5": "2 H at 1.01 and 1.02 Å (122° apart) and 1 C at 1.32 Å"}, "lowest_mixture_of_other_formulas": [{"formula": "NH4CH2O2N", "space_group": "Ibam", "share_of_atoms": 0.602, "formation_energy_eV_per_atom": -0.731, "structure_is_from": "the Materials Project"}, {"formula": "C", "share_of_atoms": 0.211}, {"formula": "NH4HCO3", "space_group": "Pccn", "share_of_atoms": 0.156, "formation_energy_eV_per_atom": -0.965, "structure_is_from": "the Materials Project"}, {"formula": "N2", "space_group": "P4_2/mnm", "share_of_atoms": 0.031, "formation_energy_eV_per_atom": -0.047, "structure_is_from": "the Materials Project"}], "energy_above_that_mixture_meV_per_atom": 229}, "structure": {"cell": {"a": 8.368, "b": 6.449, "c": 11.079, "beta": 112.1}, "sites": [["C", "2a", 0.0948, 0.0103, 0.344], ["C", "2a", 0.1055, 0.5, 0.5416], ["C", "2a", 0.1848, 0.0819, 0.8792], ["C", "2a", 0.2082, 0.6047, 0.7677], ["C", "2a", 0.2322, 0.9583, 0.0039], ["C", "2a", 0.278, 0.5553, 0.5466], ["C", "2a", 0.2912, 0.7357, 0.9891], ["C", "2a", 0.3186, 0.6138, 0.1126], ["C", "2a", 0.4029, 0.6315, 0.6687], ["H", "2a", 0.0157, 0.4332, 0.0235], ["H", "2a", 0.0544, 0.5926, 0.8746], ["H", "2a", 0.1061, 0.8896, 0.2788], ["H", "2a", 0.0709, 0.0189, 0.8016], ["H", "2a", 0.1303, 0.1609, 0.3167], ["H", "2a", 0.1783, 0.9739, 0.4435], ["H", "2a", 0.1578, 0.2406, 0.8989], ["H", "2a", 0.2902, 0.0827, 0.8436], ["H", "2a", 0.3406, 0.0303, 0.0814], ["H", "2a", 0.3615, 0.2634, 0.2426], ["H", "2a", 0.4151, 0.7468, 0.9779], ["H", "2a", 0.4204, 0.1819, 0.407], ["H", "2a", 0.4335, 0.6386, 0.305], ["O", "2a", -0.0122, 0.4396, 0.4445], ["O", "2a", 0.0944, 0.9505, 0.0498], ["O", "2a", 0.2386, 0.4541, 0.1145], ["O", "2a", 0.4339, 0.6978, 0.2142], ["O", "2a", 0.4435, 0.6059, 0.4311], ["N", "2a", 0.081, 0.5251, 0.6595], ["N", "2a", 0.1719, 0.6331, 0.8744], ["N", "2a", 0.2959, 0.5491, 0.4329], ["N", "2a", 0.3646, 0.6539, 0.7742], ["N", "2a", 0.441, 0.1844, 0.3226]], "relaxed_in": "r²SCAN+rVV10", "before_relaxation": {"source": "a measured one from the Crystallography Open Database", "space_group": "P2_1", "cell": {"a": 8.369, "b": 6.708, "c": 11.123, "beta": 111.27}, "sites": [["C", "2a", 0.0823, 0, 0.3332], ["C", "2a", 0.1192, 0.5033, 0.5532], ["C", "2a", 0.1941, 0.0872, 0.8816], ["C", "2a", 0.2133, 0.6213, 0.7738], ["C", "2a", 0.2315, 0.966, 0.0043], ["C", "2a", 0.2862, 0.5754, 0.5532], ["C", "2a", 0.2936, 0.7534, 0.9925], ["C", "2a", 0.3217, 0.6374, 0.1167], ["C", "2a", 0.4066, 0.6609, 0.672], ["H", "2a", 0.0019, 0.4646, 0.0213], ["H", "2a", 0.0718, 0.608, 0.8819], ["H", "2a", 0.0808, 0.8919, 0.2762], ["H", "2a", 0.0982, 0.03, 0.8137], ["H", "2a", 0.1229, 0.1186, 0.3053], ["H", "2a", 0.1569, 0.9672, 0.4193], ["H", "2a", 0.1676, 0.222, 0.8965], ["H", "2a", 0.2929, 0.0862, 0.857], ["H", "2a", 0.3236, 0.0337, 0.0733], ["H", "2a", 0.3727, 0.2758, 0.2523], ["H", "2a", 0.4047, 0.7645, 0.9821], ["H", "2a", 0.4138, 0.2142, 0.3889], ["H", "2a", 0.4181, 0.6773, 0.2817], ["O", "2a", 0.0107, 0.4249, 0.4617], ["O", "2a", 0.0862, 0.9556, 0.0425], ["O", "2a", 0.2475, 0.4781, 0.1171], ["O", "2a", 0.4285, 0.7231, 0.2166], ["O", "2a", 0.447, 0.6401, 0.4348], ["N", "2a", 0.0915, 0.5339, 0.6687], ["N", "2a", 0.1769, 0.6483, 0.8798], ["N", "2a", 0.3015, 0.5693, 0.4397], ["N", "2a", 0.3678, 0.6797, 0.7775], ["N", "2a", 0.4427, 0.2242, 0.3224]]}}, "measured": ["Measured at 150 K: a = 8.369 Å, b = 6.708 Å, c = 11.123 Å and β = 111.27° (Low et al., Acta Crystallographica B, 2000; COD 2102148). The relaxed volume is 4.8% smaller. In the measured cell, the relaxed fractional coordinates put every atom but H within 0.30 Å of its measured place, and every H within 0.41 Å. A measured place of H is often rough, above all where it was found with X-rays, which hardly see H and put it too near the atom that it is bonded to."], "notes_on_the_results": {"notes": ["DFT reaches this structure both by itself and after a learned potential has taken the relaxation's first steps. No distortion of lower symmetry was looked for, except any that an order of spins or orbitals brings, so the crystal may be unstable against one.", "The strongest bonds, judged by their lengths, form chains, and the shortest contact between those is H–O at 1.76 Å. Between atoms other than H it is O–O at 2.69 Å.", "No moments survive from a start with parallel spins.", "The band gap is direct, at the zone-boundary point k = (0.5, 0, −0.5). Here k is in the reciprocal axes of the conventional cell."]}, "run_times": {"relaxation_and_ground_state": ["The learned potential PET-MAD, first guess at the structure, which DFT may not use (64 atoms): 61 s on 4 vCPUs (AMD EPYC).", "r²SCAN+rVV10 single point, 2 runs (64 atoms, 18 k-points, spin-polarised): 13 to 28 s each on 16 vCPUs.", "r²SCAN+rVV10 relaxation, 4 runs (64 atoms): from 10 s (12 k-points, 3 steps) to 69 s (18 k-points, 16 steps) on 16 vCPUs, summing to 2.5 min.", "r²SCAN+rVV10 single point with band energies, 2 runs (64 atoms, 18 k-points): 27 s (bands at 12 k-points) and 52 s (bands at 56 k-points) on 16 vCPUs (Intel Xeon).", "Together these used 76 vCPU-minutes."]}}